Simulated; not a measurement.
{"formula": "CuIn3P2Te2", "space_group": "P-4m2", "property": "Seebeck coefficient against doping and temperature", "of": {"carriers": "electrons"}, "method": {"name": "Boltzmann equation at a constant relaxation time, on HSE06's bands with spin–orbit coupling, as our own script fitted them to its levels and r²SCAN's", "program": "The DFT code and BoltzTraP2 26.3.1", "known_error": "In our tests on 16 doped crystals with gaps under 1 eV in r²SCAN, it missed 66 measured coefficients by 20 μV/K in the median, and nine in ten by under 70. Our checks add no k-points between the lines that a note describes, so a value can occasionally be off by several times what they show, above all where many bands cross near an edge, as in a supercell."}, "notes": ["Each mass is that of one parabolic band with as many electrons and the same conductivity or Seebeck coefficient. Those are of the electrons alone, and count the undoped crystal's own among them.", "The values without an axis are for grains of all orientations side by side.", "While one sign of carrier conducts, the coefficient depends on how the relaxation time changes with energy, and not on its length. The second set of values has scattering in proportion to the density of states, which in doped crystals missed measurements by more, nearly always falling short, and sometimes had the wrong sign.", "Doping only moves the Fermi level in the static crystal's bands, which is crude at 10²¹ per cm³. Phonon drag and polarons are left out, and whether the crystal can be so doped or so heated isn't calculated.", "The remaining notes are on the crystal's structure and ground state.", "The ground state's two gaps alone don't show whether spin–orbit coupling has inverted the bands.", "r²SCAN+rVV10 puts Cu's and Ag's filled d levels too high, so such a compound's gap is typically 0.6 to 1.1 eV too narrow, and can close.", "With spin–orbit coupling a gap in r²SCAN+rVV10 is usually too narrow, unless the bands are inverted, so it needn't be nearer the real one than the gap without."], "caution": "Some of these results are doubtful; see the notes after them.", "values": {"net_doping_per_cm3": [1e+18, 1e+19, 1e+20, 1e+21], "seebeck_coefficient_microvolt_per_K": {"300 K": [-180, -58, -42, null], "600 K": [-272, -115, -80, null], "900 K": [-332, -177, -119, null]}, "seebeck_coefficient_with_scattering_by_density_of_states_microvolt_per_K": {"300 K": [-130, -22, 17, null], "600 K": [-208, -53, 31, null], "900 K": [-257, -87, 24, null]}, "seebeck_coefficient_by_axis_microvolt_per_K": {"a": {"300 K": [-180, -58, -43, null], "600 K": [-272, -115, -83, null], "900 K": [-329, -178, -125, null]}, "c": {"300 K": [-181, -59, -39, null], "600 K": [-273, -115, -74, null], "900 K": [-336, -174, -107, null]}}, "conductivity_over_relaxation_time_1e18_per_ohm_m_s": {"300 K": [0.31, 2.4, 14, null], "600 K": [0.27, 2.3, 13, null], "900 K": [0.24, 2.0, 13, null]}, "conductivity_over_relaxation_time_by_axis_1e18_per_ohm_m_s": {"a": {"300 K": [0.31, 2.4, 14, null], "600 K": [0.27, 2.3, 13, null], "900 K": [0.24, 2.0, 13, null]}, "c": {"300 K": [0.31, 2.5, 13, null], "600 K": [0.27, 2.3, 13, null], "900 K": [0.24, 2.0, 12, null]}}, "undoped_seebeck_coefficient_microvolt_per_K": {"300 K": -683, "600 K": -406, "900 K": -287}, "undoped_seebeck_coefficient_with_scattering_by_density_of_states_microvolt_per_K": {"300 K": -1090, "600 K": -571, "900 K": -379}, "undoped_seebeck_coefficient_by_axis_microvolt_per_K": {"a": {"300 K": -567, "600 K": -349, "900 K": -237}, "c": {"300 K": -964, "600 K": -537, "900 K": -400}}, "undoped_conductivity_over_relaxation_time_1e18_per_ohm_m_s": {"300 K": 1.7e-06, "600 K": 0.0035, "900 K": 0.06}, "undoped_conductivity_over_relaxation_time_by_axis_1e18_per_ohm_m_s": {"a": {"300 K": 1.8e-06, "600 K": 0.0036, "900 K": 0.063}, "c": {"300 K": 1.5e-06, "600 K": 0.0032, "900 K": 0.054}}, "undoped_carriers_of_each_sign_per_cm3": {"300 K": 4200000000000.0, "600 K": 1e+16, "900 K": 2.2e+17}, "fermi_level_above_the_conduction_band_bottom_eV": {"300 K": [0.03, 0.18, 0.49, null], "600 K": [-0.02, 0.16, 0.47, null], "900 K": [-0.1, 0.12, 0.43, null]}, "conductivity_mass_in_electron_masses": {"300 K": [0.091, 0.12, 0.21, null], "600 K": [0.1, 0.12, 0.21, null], "900 K": [0.12, 0.14, 0.22, null]}, "seebeck_mass_in_electron_masses": {"300 K": [0.081, 0.091, 0.3, null], "600 K": [0.088, 0.099, 0.3, null], "900 K": [0.1, 0.12, 0.32, null]}, "highest_power_factor_over_relaxation_time_1e10_W_per_m_K2_s": {"300 K": 2.4, "600 K": 9.5, "900 K": 22}, "doping_at_that_power_factor_per_cm3": {"300 K": 1e+20, "600 K": 1e+20, "900 K": 1e+20}, "seebeck_coefficient_at_that_power_factor_microvolt_per_K": {"300 K": -42, "600 K": -80, "900 K": -115}, "with_a_coefficient_of_at_least_100_microvolt_per_K": {"highest_power_factor_over_relaxation_time_1e10_W_per_m_K2_s": {"300 K": 1.1, "600 K": 3.0}, "doping_at_that_power_factor_per_cm3": {"300 K": 2e+18, "600 K": 1e+19}, "seebeck_coefficient_at_that_power_factor_microvolt_per_K": {"300 K": -134, "600 K": -101}}, "gap_of_these_bands_eV": 0.66}, "structure": {"cell": {"a": 4.262, "c": 12.137}, "sites": [["Cu", "1a", 0, 0, 0], ["In", "1d", 0, 0, 0.5], ["In", "2f", 0.5, 0.5, 0.2639], ["P", "2g", 0, 0.5, 0.3817], ["Te", "2g", 0, 0.5, 0.8845]], "relaxed_in": "r²SCAN+rVV10", "starting_structure": "a calculated one, made by putting other elements into a structure from the Materials Project or the Crystallography Open Database and relaxing it with the learned potential PET-OMat"}, "ground_state": {"method": "r²SCAN+rVV10", "program": "dft", "energy_above_hull_meV_per_atom": 12, "magnetic_order": "none"}, "notes_on_the_results": {"notes": ["The bands are r²SCAN's, corrected by a fit to HSE06's own levels at 47 k-points. Near the edges the fit misses a point that is left out of it by about 2 meV, on average.", "The bands have a gap of 0.66 eV, against a gap of 0.21 eV in r²SCAN with spin–orbit coupling. HSE06 was made self-consistent on a thin k-mesh, which can widen a narrow gap by about 0.05 eV.", "The sums count the calculated bands' states within 1.2 eV of the band edges, with BoltzTraP2's limit on the Fermi function's argument (fd._FD_XMAX) set to 60. For the second set, our script finds the mean squared velocity at each energy in bins of 0.005 meV, on up to eight randomly shifted k-meshes.", "BoltzTraP2 interpolated the bands from 322 k-points that symmetry leaves distinct, and misses further points near the edges by about 1 meV. The crystal's lattice planes lie up to 12.1 Å apart, so each k-point near a band edge was put on a line of 12 across the zone, at right angles to those planes. As a check, the sums were repeated with lines of half as many, and with a Fourier series that is smoother from one line to the next, each time with other random shifts. That changes the given tables of Seebeck coefficients and conductivities by 1% or less, with a coefficient's size taken as at least 86 μV/K and at most 500.", "The undoped crystal's own electrons and holes change the coefficient by 10 μV/K or more up to 10¹⁸ per cm³ at 900 K, and the second set's often at heavier doping and lower temperature too. Those values hang on the gap, and on giving electrons and holes the same relaxation time.", "The undoped values hang on the gap, and the coefficient above all on the assumption that electrons and holes have the same relaxation time. At 300 and 600 K they hold only for a perfect crystal, since a real one's defects can outnumber so few carriers.", "A null Seebeck coefficient at one doping is where the Fermi level would lie over 0.5 eV beyond the gap, which wasn't calculated.", "The highest power factor is sought among the dopings of 10¹⁷ to 10²¹ per cm³ that give the coefficient the carriers' own sign, and leave the Fermi level within 0.5 eV of the gap. At 300, 600 and 900 K it is still rising at one of those limits. At 300 and 600 K its coefficient is under 100 μV/K in size, so the carriers' own conduction of heat would leave a poor thermoelectric."]}, "run_times": {"this_property": ["r²SCAN single point, 2 runs (8 atoms): 10 s (50 k-points) and 14 s (243 k-points) on 4 vCPUs (AMD EPYC).", "r²SCAN single point with band energies, 3 runs (8 atoms, 100 k-points): from 11 s (bands at 3 k-points) to 25 s (bands at 78 k-points) on 4 vCPUs (AMD EPYC), summing to 48 s.", "r²SCAN+SOC single point with band energies, 7 runs (8 atoms, 100 k-points): from 14 s (bands at 6 k-points) to 74 s (bands at 84 k-points) on 16 vCPUs, summing to 4.2 min.", "Gaussian-process model of a hybrid's correction to the bands, 3 runs: 2 s each on 4 vCPUs (AMD EPYC), summing to 6 s.", "HSE06+SOC single point with band energies, 2 runs (8 atoms, 16 k-points, light settings): 3.7 min (bands at 18 k-points) and 3.7 min (bands at 23 k-points) on 16 vCPUs (AMD EPYC).", "BoltzTraP2, band interpolation and Boltzmann transport, 3 runs (8 atoms, 12 bands): from 22 s (322 irreducible k-points) to 41 s (253 irreducible k-points) on 4 vCPUs (AMD EPYC), summing to 94 s.", "Together these used 3.3 vCPU-hours."]}}